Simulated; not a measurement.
{"material": "Pt(111) on Pt₂Si(112) (ThH₂ structure)", "family": "metal films on silicides and a germanide", "design": {"metal": "Pt(111)", "substrate": "Pt2Si(112)"}, "interface": "Pt(111) on Pt₂Si(112) (ThH₂ structure)", "metal_structure": "fcc", "model": "A clean film on a clean face, at 0 K. It is strained to a common cell with at least six of its atoms to a layer, and never to a smaller one or a multiple of that, even where the two lattices match, so it usually meets the face at many different sites. The work of adhesion is the work to part them, or twice the metal's surface energy if that is less. The contact angle follows from it by the Young–Dupré equation.", "method": "r²SCAN+rVV10 with PAW at 450 eV, in the DFT code. The learned potential PET-MAD searched for the face's reconstruction and the film's placing, and DFT relaxed the lowest that it found, with the ceramic's lower half held and the film's outer layers rigid. There is no dipole correction. Each material's crystal and surface energy, and an insulator's band edges, were calculated once beforehand, and aren't among this design's timed runs.", "check_against_measurements": {"summary": "No measurement of wetting was found for these crystals, so the values are unchecked. On insulating oxides and halides, the same method's changes were 0.73 J/m² off, against 0.84 for predicting none.", "properties": {}}, "work_of_adhesion_J_per_m2": 3.53, "work_to_part_J_per_m2": 3.53, "work_to_part_before_sides_relax_J_per_m2": 3.7, "work_to_part_by_PET_MAD_J_per_m2": 2.78, "given_back_as_sides_relax_J_per_m2": {"film": 0.1, "ceramic": 0.07}, "contact_angle_degrees": 47, "metal_surface_energy_J_per_m2": 2.1, "ceramic_surface_energy_mean_of_both_faces_J_per_m2": 1.81, "first_layer_above_highest_ceramic_atom_angstrom": 2.05, "first_layer_to_nearest_ceramic_atom": {"Pt–Si": {"least_angstrom": 2.4, "mean_angstrom": 2.85, "film_atoms": 14, "film_atoms_near_the_least": 8, "near_means_within_angstrom": 0.35}, "Pt–Pt": {"least_angstrom": 2.68, "mean_angstrom": 2.74, "film_atoms": 14, "film_atoms_near_the_least": 14, "near_means_within_angstrom": 0.35}}, "in_the_top_angstrom_of_a_cell_of_the_bare_face": "1 Si and 2 Pt", "area_angstrom2": 90.5, "film_principal_strains": [0.0303, -0.0596], "angle_as_laid_between_film_shortest_in_plane_bond_and_face_shortest_repeat_degrees": 27.2, "k_mesh": [5, 2, 1], "crystals": ["Pt₂Si is indexed in I4/mmm, with a = 3.935 Å, c = 5.933 Å, as DFT relaxed it. It started from the Crystallography Open Database's entry 1539010, which PET-MAD relaxed first."], "structure_relaxed_by_PET_MAD": {"cell_angstrom": [[-5.564, 0.0, 0.0], [0.0, -16.268, 0.0], [0.0, 0.0, 28.365]], "elements": ["Si", "Si", "Si", "Si", "Pt", "Pt", "Pt", "Pt", "Pt", "Pt", "Pt", "Pt", "Si", "Si", "Si", "Si", "Pt", "Pt", "Pt", "Pt", "Pt", "Pt", "Pt", "Pt", "Si", "Si", "Si", "Si", "Pt", "Pt", "Pt", "Pt", "Pt", "Pt", "Pt", "Pt", "Pt", "Pt", "Pt", "Pt", "Pt", "Pt", "Pt", "Pt", "Si", "Si", "Si", "Si", "Pt", "Pt", "Pt", "Pt", "Pt", "Pt", "Pt", "Pt", "Si", "Si", "Si", "Si", "Pt", "Pt", "Pt", "Pt", "Pt", "Pt", "Pt", "Pt", "Pt", "Pt", "Pt", "Pt", "Pt", "Pt", "Pt", "Pt", "Pt", "Pt", "Pt", "Pt", "Pt", "Pt", "Pt", "Pt", "Pt", "Pt", "Pt", "Pt", "Pt", "Pt", "Pt", "Pt", "Pt", "Pt", "Pt", "Pt", "Pt", "Pt", "Pt", "Pt", "Pt", "Pt", "Pt", "Pt", "Pt", "Pt", "Pt", "Pt", "Pt", "Pt", "Pt", "Pt", "Pt", "Pt", "Pt", "Pt"], "positions_angstrom": [[-2.785, -9.779, 5.5], [-2.785, -5.712, 5.5], [-2.785, -1.645, 5.5], [-2.785, -13.846, 5.5], [-4.129, -11.812, 5.642], [-4.129, -7.745, 5.642], [-4.129, -3.678, 5.642], [-4.129, -15.879, 5.642], [-1.443, -11.812, 5.645], [-1.443, -7.745, 5.645], [-1.443, -3.678, 5.645], [-1.443, -15.879, 5.645], [-0.001, -11.811, 7.542], [-0.001, -7.744, 7.542], [-0.001, -3.677, 7.542], [-0.001, -15.878, 7.542], [-1.387, -9.778, 7.583], [-1.387, -5.711, 7.583], [-1.387, -1.644, 7.583], [-1.387, -13.844, 7.583], [-4.179, -9.777, 7.583], [-4.179, -5.71, 7.583], [-4.179, -1.644, 7.583], [-4.179, -13.844, 7.583], [-2.782, -9.777, 9.574], [-2.782, -5.71, 9.574], [-2.782, -1.643, 9.574], [-2.782, -13.844, 9.574], [-4.173, -11.81, 9.574], [-4.173, -7.743, 9.574], [-4.173, -3.676, 9.574], [-4.173, -15.877, 9.574], [-1.391, -11.81, 9.574], [-1.391, -7.743, 9.574], [-1.391, -3.676, 9.574], [-1.391, -15.877, 9.574], [-1.443, -9.771, 11.61], [-1.392, -5.698, 11.566], [-1.362, -1.656, 11.588], [-1.402, -13.85, 11.601], [-4.203, -9.767, 11.594], [-4.175, -5.709, 11.565], [-4.123, -1.649, 11.602], [-4.167, -13.84, 11.606], [-0.034, -11.806, 11.609], [-0.027, -7.751, 11.615], [0.033, -3.663, 11.622], [0.034, -15.88, 11.602], [-4.232, -11.79, 13.545], [-4.223, -7.72, 13.568], [-4.112, -3.663, 13.574], [-4.136, -15.88, 13.555], [-1.444, -11.828, 13.554], [-1.431, -7.733, 13.559], [-1.32, -3.681, 13.588], [-1.348, -15.904, 13.526], [-2.881, -9.759, 13.838], [-2.778, -5.7, 13.666], [-2.664, -1.658, 13.834], [-2.787, -13.858, 13.802], [-5.422, -3.444, 16.009], [-8.199, -3.452, 16.017], [-6.917, -5.736, 15.608], [-5.708, -8.057, 15.974], [-9.751, -5.74, 15.618], [-8.492, -8.048, 15.982], [-7.225, -10.347, 15.843], [-6.058, -12.682, 15.932], [-10.041, -10.352, 15.842], [-8.88, -12.704, 15.928], [-7.663, -14.994, 15.942], [-6.585, -1.106, 15.802], [-10.494, -15.019, 15.965], [-9.4, -1.112, 15.847], [-5.265, -1.865, 18.256], [-8.045, -1.871, 18.284], [-6.865, -4.217, 18.283], [-5.625, -6.495, 18.222], [-9.648, -4.215, 18.277], [-8.409, -6.503, 18.257], [-7.214, -8.828, 18.274], [-6.019, -11.145, 18.28], [-10.0, -8.829, 18.272], [-8.802, -11.152, 18.294], [-7.637, -13.483, 18.284], [-6.449, -15.819, 18.296], [-10.421, -13.484, 18.282], [-9.225, -15.815, 18.294], [-5.148, -0.336, 20.598], [-7.93, -0.336, 20.598], [-6.738, -2.66, 20.598], [-5.546, -4.984, 20.598], [-9.52, -2.66, 20.598], [-8.328, -4.984, 20.598], [-7.136, -7.308, 20.598], [-5.943, -9.632, 20.598], [-9.918, -7.308, 20.598], [-8.725, -9.632, 20.598], [-7.533, -11.956, 20.598], [-6.341, -14.28, 20.598], [-10.315, -11.956, 20.598], [-9.123, -14.28, 20.598], [-5.413, -3.435, 22.865], [-8.195, -3.435, 22.865], [-7.003, -5.759, 22.865], [-5.811, -8.083, 22.865], [-9.785, -5.759, 22.865], [-8.593, -8.083, 22.865], [-7.4, -10.407, 22.865], [-6.208, -12.731, 22.865], [-10.183, -10.407, 22.865], [-8.99, -12.731, 22.865], [-7.798, -15.055, 22.865], [-6.606, -1.111, 22.865], [-10.58, -15.055, 22.865], [-9.388, -1.111, 22.865]]}, "structure_relaxed_by_DFT": {"cell_angstrom": [[-5.564, 0.0, 0.0], [0.0, -16.268, 0.0], [0.0, 0.0, 28.365]], "elements": ["Si", "Si", "Si", "Si", "Pt", "Pt", "Pt", "Pt", "Pt", "Pt", "Pt", "Pt", "Si", "Si", "Si", "Si", "Pt", "Pt", "Pt", "Pt", "Pt", "Pt", "Pt", "Pt", "Si", "Si", "Si", "Si", "Pt", "Pt", "Pt", "Pt", "Pt", "Pt", "Pt", "Pt", "Pt", "Pt", "Pt", "Pt", "Pt", "Pt", "Pt", "Pt", "Si", "Si", "Si", "Si", "Pt", "Pt", "Pt", "Pt", "Pt", "Pt", "Pt", "Pt", "Si", "Si", "Si", "Si", "Pt", "Pt", "Pt", "Pt", "Pt", "Pt", "Pt", "Pt", "Pt", "Pt", "Pt", "Pt", "Pt", "Pt", "Pt", "Pt", "Pt", "Pt", "Pt", "Pt", "Pt", "Pt", "Pt", "Pt", "Pt", "Pt", "Pt", "Pt", "Pt", "Pt", "Pt", "Pt", "Pt", "Pt", "Pt", "Pt", "Pt", "Pt", "Pt", "Pt", "Pt", "Pt", "Pt", "Pt", "Pt", "Pt", "Pt", "Pt", "Pt", "Pt", "Pt", "Pt", "Pt", "Pt", "Pt", "Pt"], "positions_angstrom": [[-2.785, -9.779, 5.5], [-2.785, -5.712, 5.5], [-2.785, -1.645, 5.5], [-2.785, -13.846, 5.5], [-4.129, -11.812, 5.642], [-4.129, -7.745, 5.642], [-4.129, -3.678, 5.642], [-4.129, -15.879, 5.642], [-1.443, -11.812, 5.645], [-1.443, -7.745, 5.645], [-1.443, -3.678, 5.645], [-1.443, -15.879, 5.645], [-0.001, -11.811, 7.542], [-0.001, -7.744, 7.542], [-0.001, -3.677, 7.542], [-0.001, -15.878, 7.542], [-1.387, -9.778, 7.583], [-1.387, -5.711, 7.583], [-1.387, -1.644, 7.583], [-1.387, -13.844, 7.583], [-4.179, -9.777, 7.583], [-4.179, -5.71, 7.583], [-4.179, -1.644, 7.583], [-4.179, -13.844, 7.583], [-2.782, -9.777, 9.574], [-2.782, -5.71, 9.574], [-2.782, -1.643, 9.574], [-2.782, -13.844, 9.574], [-4.173, -11.81, 9.574], [-4.173, -7.743, 9.574], [-4.173, -3.676, 9.574], [-4.173, -15.877, 9.574], [-1.391, -11.81, 9.574], [-1.391, -7.743, 9.574], [-1.391, -3.676, 9.574], [-1.391, -15.877, 9.574], [-1.454, -9.781, 11.607], [-1.399, -5.703, 11.559], [-1.362, -1.656, 11.574], [-1.402, -13.853, 11.585], [-4.213, -9.77, 11.58], [-4.184, -5.713, 11.557], [-4.122, -1.649, 11.597], [-4.168, -13.836, 11.589], [-0.045, -11.808, 11.59], [-0.041, -7.758, 11.599], [0.024, -3.665, 11.604], [0.038, -15.882, 11.582], [-4.242, -11.793, 13.515], [-4.25, -7.729, 13.555], [-4.132, -3.667, 13.556], [-4.132, -15.866, 13.525], [-1.46, -11.852, 13.534], [-1.465, -7.746, 13.542], [-1.348, -3.689, 13.563], [-1.344, -15.899, 13.493], [-2.9, -9.764, 13.792], [-2.803, -5.706, 13.628], [-2.683, -1.658, 13.788], [-2.795, -13.855, 13.765], [-5.459, -3.454, 15.962], [-8.237, -3.463, 15.992], [-6.962, -5.75, 15.578], [-5.758, -8.084, 15.931], [-9.785, -5.75, 15.578], [-8.541, -8.063, 15.962], [-7.29, -10.368, 15.804], [-6.148, -12.72, 15.912], [-10.094, -10.372, 15.802], [-8.969, -12.737, 15.892], [-7.794, -15.044, 15.889], [-6.68, -1.146, 15.747], [-10.619, -15.062, 15.916], [-9.486, -1.145, 15.78], [-5.266, -1.859, 18.191], [-8.045, -1.864, 18.216], [-6.864, -4.211, 18.214], [-5.626, -6.486, 18.144], [-9.652, -4.212, 18.208], [-8.411, -6.494, 18.184], [-7.222, -8.829, 18.209], [-6.023, -11.141, 18.203], [-10.01, -8.832, 18.201], [-8.805, -11.151, 18.216], [-7.649, -13.486, 18.212], [-6.46, -15.818, 18.207], [-10.432, -13.486, 18.211], [-9.235, -15.818, 18.205], [-5.106, -0.321, 20.502], [-7.889, -0.321, 20.502], [-6.696, -2.645, 20.502], [-5.504, -4.969, 20.502], [-9.478, -2.645, 20.502], [-8.286, -4.969, 20.502], [-7.094, -7.293, 20.502], [-5.901, -9.617, 20.502], [-9.876, -7.293, 20.502], [-8.684, -9.617, 20.502], [-7.491, -11.941, 20.502], [-6.299, -14.265, 20.502], [-10.273, -11.941, 20.502], [-9.081, -14.265, 20.502], [-5.371, -3.42, 22.769], [-8.153, -3.42, 22.769], [-6.961, -5.744, 22.769], [-5.769, -8.068, 22.769], [-9.743, -5.744, 22.769], [-8.551, -8.068, 22.769], [-7.359, -10.392, 22.769], [-6.166, -12.716, 22.769], [-10.141, -10.392, 22.769], [-8.948, -12.716, 22.769], [-7.756, -15.039, 22.769], [-6.564, -1.096, 22.769], [-10.538, -15.039, 22.769], [-9.346, -1.096, 22.769]]}, "run_times": ["search of a film's placings with PET-MAD (116 atoms): 95 s on 16 vCPUs (AMD EPYC).", "r²SCAN+rVV10 relaxation of a slab, 5 runs (56 to 116 atoms): 54 to 355 s each on 16 vCPUs (AMD EPYC, Intel Xeon)."]}